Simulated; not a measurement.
{"formula": "Sr3MgPtO6", "space_group": "R-3c", "property": "point defect", "of": {"defect": "Mg on Pt's site"}, "method": {"name": "HSE06 supercell at one k-point, with the atoms held where r²SCAN left them after a search in PBEsol, and corrected for its size", "program": "VASP 6.6.1, with our DFT code for the band gap and the permittivities, and pydefect 0.10.1 for the correction", "known_error": "This sort of defect wasn't checked systematically, but donors' levels deeper than 0.1 eV were 0.3 eV from measured ones on average, and anion vacancies' 0.5 eV; it binds localised holes less deeply than our study in r²SCAN, by up to 2 eV in the widest gaps."}, "notes": ["Charges from 0 to −2 were calculated, in a supercell of 66 atoms whose images lie 9.6 Å apart. There, at one mean-value k-point, away from Γ, VASP relaxed nine defect structures with PBEsol, and then, with r²SCAN, the best at each charge that the defect held. A relaxation stops, often at its first step in the second functional, once it is predicted to gain under 4 meV more in the first or 8 meV in the second, and that gain is counted. One that runs out of steps may have up to 50 meV left. The size correction (after Kumagai and Oba) uses a static permittivity of 11.6 to 11.9 by axis.", "This Mg has no valence electron left to give once the defect's charge is −2, so at 0 the further holes are on the host's atoms. Only the nearest neighbours are listed, so longer bonds may be left out.", "The remaining notes are on the crystal's structure and ground state.", "In our tests on compounds of Rh, Ir, Pd, Pt or Au with oxygen or a halogen, the gap in r²SCAN was typically 30 to 50% narrower than HSE06's, which may itself be too wide."], "caution": "Some of these results are doubtful; see the notes after them.", "values": {"host_band_gap_eV": 4.49, "stable_charges": [0, -1, -2], "further_charges_may_be_stable": true, "transition_levels": [{"charges": "0/-1", "above_valence_band_eV": 0.79, "below_conduction_band_eV": 3.7}, {"charges": "-1/-2", "above_valence_band_eV": 0.87, "below_conduction_band_eV": 3.62}]}, "structure": {"cell": {"a": 9.637, "c": 11.114}, "sites": [["Sr", "18e", 0.3655, 0, 0.25], ["Mg", "6a", 0, 0, 0.25], ["Pt", "6b", 0, 0, 0], ["O", "36f", 0.0211, 0.1724, 0.3841]], "relaxed_in": "r²SCAN", "starting_structure": "a measured one from the Crystallography Open Database"}, "ground_state": {"method": "r²SCAN", "program": "our DFT code", "energy_above_hull_meV_per_atom": 0, "magnetic_order": "none"}, "notes_on_the_results": {"notes": ["VASP then ran HSE06 on three of the defect's structures and on the perfect cell, with the atoms held. Those are the states that were stable in r²SCAN or might become so, and the hybrid hasn't tested any other charge. The valence-band top is the perfect cell's highest level, moved by r²SCAN's step from its k-point to the true top, and the gap of 4.5 eV is HSE06's by our DFT code. These values leave out spin–orbit coupling, which narrows the ground state's gap by 0.07 eV.", "As the Fermi level rises through the gap, the defect's charge goes from 0 to −1, then −2. (0/−1) lies 0.79 eV above the valence-band top and 3.70 eV below the conduction-band bottom. (−1/−2) lies 0.87 eV above the valence-band top and 3.62 eV below the conduction-band bottom. No positive state was found to be stable in the gap.", "Counting from the valence-band top, the study from r²SCAN's energies, in the same gap, has (0/−1) unsettled at 0.30 eV; (−1/−2) at 1.13 eV. That study's energy at a charge of −1 isn't plain r²SCAN's, whose self-interaction tends to spread a carrier. The trapped hole's energy is taken from its orbital, as calculated in the same structure without that carrier.", "At a charge of −2, it has 6 O at 2.08 Å, where Pt had 6 O at 2.03 Å. At a charge of −1, with one unpaired electron and 93% of the atoms' spin on two O, it has 6 O at 2.03 to 2.09 Å, where Pt had 6 O at 2.03 Å. At a charge of 0, it has 6 O at 1.98 to 2.09 Å, where Pt had 6 O at 2.03 Å, and 2 O atoms have moved 0.7 Å off their sites, and two O have formed a bond of 1.55 Å.", "With self-interaction taken out, the study in r²SCAN traps a hole 1.13 eV from the valence-band top, at a charge of −1. Methods can differ by half an eV or more on such a carrier, even on one structure.", "No run was made at a positive charge, since the search stops where PBEsol shows no level of the defect's own for more holes, so such a state isn't ruled out.", "The charge −1 is stable by only 0.04 eV, which is within this method's error, so it may not be stable at all. In such a compound of Pt, HSE06's gap may be too wide as well as too narrow, and the levels' depths err with it."]}, "run_times": {"this_property": ["Our DFT code, r²SCAN single point (22 atoms, 32 k-points): 12 s on 4 vCPUs (AMD EPYC).", "Our DFT code, HSE06 single point with band energies (22 atoms, 3×3×3 k-mesh, bands at 3 k-points): 65 s on 16 vCPUs (AMD EPYC).", "Our DFT code, r²SCAN single point with band energies (22 atoms, 80 k-points, bands at 4 k-points): 21 s on 4 vCPUs (AMD EPYC).", "Our DFT code, r²SCAN DFPT Γ-point phonons, permittivity and Born charges with their ground state (22 atoms, 32 k-points, further k-points of its own for the field's response): 38 s on 16 vCPUs (AMD EPYC).", "pydefect, finite-size charge corrections, 13 runs: 2 to 3 s each on 4 vCPUs (AMD EPYC), summing to 29 s.", "Its runs, timed or not, include those on the perfect crystal, and the semilocal search for the defect's structures."]}}